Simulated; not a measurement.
{"formula": "Na6O(AsO4)Cl", "space_group": "F-43m", "property": "band gap", "method": {"name": "HSE06, without phonons or spin–orbit coupling, but for the values that name the coupling", "program": "dft", "known_error": "In our tests on 150 semiconductors to which it gave 1 to 4 eV, HSE06 missed the measured gap by 0.3 eV on average, and was up to about 1 eV too narrow in ionic ones."}, "values": {"band_gap_eV": 3.65, "gap_type": "indirect", "valence_top_at": "W", "conduction_bottom_at": "Γ", "least_direct_gap_eV": 3.68, "least_direct_gap_at": "Γ", "band_gap_with_spin_orbit_eV": 3.65}, "structure": {"cell": {"a": 9.506}, "sites": [["Na", "24f", 0.235, 0, 0], ["As", "4c", 0.25, 0.25, 0.25], ["O", "4a", 0, 0, 0], ["O", "16e", 0.353, 0.353, 0.353], ["Cl", "4d", 0.75, 0.75, 0.75]], "relaxed_in": "r²SCAN", "starting_structure": "a calculated one, made by putting other elements into a structure from the Materials Project or the Crystallography Open Database and relaxing it with the learned potential PET-OMat"}, "ground_state": {"method": "r²SCAN", "program": "dft", "energy_above_hull_meV_per_atom": 19, "band_gap_eV": 2.64, "magnetic_order": "none"}, "notes_on_the_results": {"notes": ["Spin–orbit coupling doesn't change the gap in r²SCAN on this structure, and so is taken not to change HSE06's."]}, "run_times": {"this_property": ["HSE06 single point (13 atoms, 4×4×4 k-mesh): 23 s on 16 vCPUs (Intel Xeon).", "r²SCAN+SOC single point with band energies (13 atoms, 4×4×4 k-mesh, with a search for the band edges over many further k-points): 15 s on 16 vCPUs (Intel Xeon).", "Together these used 10 vCPU-minutes.", "Of these, the runs added for a study of the band edges with spin–orbit coupling (methods run: r²SCAN+SOC) used 4.0 vCPU-minutes.", "A calculation may also rest on runs that weren't added for it."]}}